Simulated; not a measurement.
{"step": "cyclo[C(C(CH2)2)CHCHC(CH3)CHCH]* + O* → cyclo[C(C(CH2)2)CCHC(CH3)CHCH]* + OH*", "face": "Ru(10-15)", "about": "Part of a network of reactions for the thermal atomic layer deposition of Ru on itself. The slab was cut from the crystal at rev-vdW-DF2's lattice (a = 2.711, c = 4.276 Å), and is 7.2 Å thick, with its lowest 50% of atoms held. It has narrow (0001) terraces, between steps of both close-packed sorts. In rev-vdW-DF2's tests of this slab with Cl, CO and an adatom, a finer k-mesh than the energies' moved an energy of adsorption by up to 0.01 eV (0.6%), a wider cell (where the site was the same) by 0.01 eV (0.6%), and more held layers by 0.13 eV (7.0%), where the percentages are of those energies' mean size.", "method": "Plane-wave PAW DFT in our DFT code. rev-vdW-DF2 made the structures and vibrations, from starts that learned potentials proposed, and r²SCAN+rVV10, optB88-vdW and RPBE are single points on those structures. optB88-vdW is close kin to rev-vdW-DF2, so their agreement shows little, and RPBE has no dispersion, so it binds large fragments too weakly. A star marks what is adsorbed. Each fragment is alone in its cell on a clean face, where a film that grows is crowded and rough. Energies are electronic, with no zero-point energy unless they say so. The slab is Ru100, with its lowest 50 atoms held, in a cell of 1.69 nm² by 25 Å, with a dipole correction. Its k-mesh is 2×2 shifted for structures and 2×2 shifted for energies, which are extrapolated from a Gaussian smearing of 0.2 eV. Each energy had a search for lower electronic states. rev-vdW-DF2's also tested for a magnet, and the other methods have spin only where it found one. Wavenumbers are with the slab held still, so by the reduced mass the stretch of a bond to one of its atoms is too low, by up to about half where that atom is much the lighter. Reactants and products are each at their lowest found, and apart, from runs that aren't among those timed here. Atoms count as bonded within 1.22 times the sum of their covalent radii plus 0.1 Å, and hollows of different stacking aren't told apart.", "search": "The learned potential PET-MAD began 18 scans and 40 guesses with the bonds half made, and refined the lowest, which it also tried at 24 other places. Another learned potential climbed from 32 copies of the lowest tops. DFT tried 3 of the lowest paths, and a lower one may exist. Moves between sites and conformers are taken to be faster than the step. One calculator jumped between all these structures, which is the likely cause of any warning on its trajectory's energy.", "known_errors": ["Against 15 barriers of small molecules on Ru, Rh, Ir and NiAl, derived from measurements (three are those of functionals that match molecular beams, one of them RPBE), the mean absolute error was 0.41 eV (46% of the mean size) in rev-vdW-DF2, 0.50 (55%) in r²SCAN+rVV10, 0.35 (39%) in optB88-vdW and 0.16 (18%) in RPBE. On average rev-vdW-DF2 put the 7 from the gas 0.56 eV (77%) too low, the 5 splittings on the surface 0.29 eV (31%) too low and the 3 recombinations 0.28 eV (22%) too high. In rev-vdW-DF2, 29 differences between them of over 0.2 eV (0.87 on average) were 58% off, and 86% had the right sign. So rev-vdW-DF2 missed our pass mark (0.2 eV and 25%, with differences under 50% off and 85% right in sign). RPBE met it. Trends between faces are barely tested. No measured case had a halogen, a precursor or a large ligand, or was on Mo or a silicide.", "A random 162 steps were searched again on PET-MAD alone, about three times as hard and from another seed. In rev-vdW-DF2 its top was over 0.1 eV lower (about 14% of a typical barrier) in 24, and that much higher in 11. Only 10 of the lower ones were converged saddles that lead to the products, and those were at most 0.5 eV lower.", "As a test of the program alone, VASP made r²SCAN+rVV10 single points on the same structures for 1099 steps of smaller fragments without spin. Its barriers differed from our DFT code's by a mean 0.004 eV (0.6% of their mean size), and by at most 0.03."], "outcome": "The top is a saddle that was converged on DFT's forces, with a negative curvature along its mode. DFT relaxations from its two sides gave the structures before and after it. Those could stop at 0.05 eV/Å, so either may be a shelf and no true minimum.", "top_above_the_reactants_eV": {"rev-vdW-DF2": 1.7, "r²SCAN+rVV10": 1.82, "optB88-vdW": 1.67, "RPBE": 1.82, "range": "0.15 eV, 9% of their mean size (0.15 eV without RPBE)"}, "reaction_energy_eV": {"rev-vdW-DF2": 0.24, "r²SCAN+rVV10": 0.16, "optB88-vdW": 0.35, "RPBE": 0.57, "range": "0.41 eV, 124% of their mean size (0.19 eV without RPBE)", "signs": "agree"}, "rates": {"about": "By transition-state theory, at kT/h over the highest in free energy of the top and the two sides, with no tunnelling, diffusion or count of equivalent paths. Where two fragments meet, a constant is per site, and is to be multiplied by both coverages. The adsorbate's atoms vibrate harmonically on a rigid slab, with imaginary modes and those under 50 cm⁻¹ raised to that, which understates the entropy of what is loosely bound.", "°C": [200, 300, 400], "forward": {"rev-vdW-DF2_zero_point_change_to_the_top_eV": -0.05, "rev-vdW-DF2_prefactor_over_the_top_at_300_°C_per_s": "3.0e+12", "log10_rate_constant_per_s": {"rev-vdW-DF2": [-5.1, -2.0, 0.1], "r²SCAN+rVV10": [-6.4, -3.1, -0.8], "optB88-vdW": [-4.8, -1.7, 0.4], "RPBE": [-6.3, -3.1, -0.8], "range": [1.6, 1.4, 1.2], "range_without_RPBE": [1.6, 1.4, 1.2]}}, "backward": {"rev-vdW-DF2_zero_point_change_to_the_top_eV": -0.02, "rev-vdW-DF2_prefactor_over_the_top_at_300_°C_per_s": "4.4e+12", "log10_rate_constant_per_s": {"rev-vdW-DF2": [-2.7, -0.1, 1.8], "r²SCAN+rVV10": [-4.9, -1.8, 0.3], "optB88-vdW": [-1.2, 1.2, 2.9], "RPBE": [-0.5, 1.8, 3.4], "range": [4.4, 3.6, 3.1], "range_without_RPBE": [3.7, 3.0, 2.6]}}}, "in_rev-vdW-DF2": {"apart": {"cyclo[C(C(CH2)2)CHCHC(CH3)CHCH]*": "C to 2 Ru (×2); C to 1 Ru (×6)", "O*": "O to 2 Ru", "cyclo[C(C(CH2)2)CCHC(CH3)CHCH]*": "C to 2 Ru (×2); H to 1 Ru; C to 1 Ru (×6); C to 3 Ru", "OH*": "O to 2 Ru"}, "along_the_path": {"before": {"eV_against_the_top_on_the_structures_mesh": -1.3, "parting_C20–H21_Å": 1.09, "forming_H21–O22_Å": 2.6, "bonded": "C to 1 Ru (×8); O to 2 Ru"}, "top": {"eV_against_the_top_on_the_structures_mesh": 0.0, "parting_C20–H21_Å": 1.74, "forming_H21–O22_Å": 1.06, "bonded": "C to 1 Ru (×9); O to 2 Ru"}, "after": {"eV_against_the_top_on_the_structures_mesh": -0.74, "parting_C20–H21_Å": 3.3, "forming_H21–O22_Å": 0.98, "bonded": "C to 1 Ru (×7); C to 3 Ru; O to 2 Ru"}}, "at_the_top": {"bonds_to_the_slab_Å": {"C1–Ru(s)": [2.17], "C4–Ru(s)": [2.36], "C5–Ru(s)": [2.17], "C8–Ru(s)": [2.43], "C9–Ru(s)": [2.21], "C11–Ru(s)": [2.26], "C13–Ru(s)": [2.38], "C18–Ru(s)": [2.3], "C20–Ru(s)": [2.09], "O22–Ru(s)": [2.06, 2.07]}, "own_bonds_Å": {"C1–C4": 1.46, "C4–C5": 1.44, "C4–C8": 1.48, "C8–C9": 1.46, "C9–C11": 1.43, "C11–C13": 1.46, "C13–C14": 1.51, "C13–C18": 1.42, "C8–C20": 1.44, "C18–C20": 1.46}, "bader_charge_e": -1.44, "bader_charges_e": {"C1": -0.15, "C4": -0.07, "C5": -0.2, "C8": -0.07, "C9": -0.13, "C11": -0.13, "C13": -0.08, "C14": 0.02, "C18": -0.11, "C20": -0.29, "O22": -1.03}, "work_function_eV": {"clean": 4.87, "with_it": 4.41}, "d_band_centre_of_the_bonded_atoms_when_clean_eV": -1.43, "largest_move_of_a_slab_atom_Å": 0.12, "wavenumbers_cm-1": "172i 62 89 119 161 205 231 261 267 300 311 330 331 356 396 419 467 478 483 489 562 582 618 635 646 689 743 776 811 856 871 916 924 933 957 962 979 993 1033 1070 1126 1143 1150 1245 1266 1289 1294 1348 1353 1372 1403 1413 1418 1422 1434 1883 2850 2899 2958 2983 2993 2998 3034 3049 3068 3077", "structure_Å": "C1 0.00 0.00 1.34; H2 0.44 -0.89 1.81; H3 0.65 0.87 1.42; C4 -1.40 0.22 1.68; C5 -2.22 -0.93 1.98; H6 -1.65 -1.85 2.22; H7 -3.13 -0.85 2.57; C8 -1.97 1.59 1.62; C9 -3.36 1.82 2.04; H10 -3.87 1.06 2.64; C11 -3.91 3.14 2.02; H12 -4.82 3.32 2.61; C13 -3.06 4.30 1.73; C14 -3.39 5.60 2.41; H15 -4.46 5.84 2.37; H16 -3.10 5.54 3.47; H17 -2.84 6.44 1.95; C18 -1.75 4.04 1.27; H19 -1.04 4.88 1.28; C20 -1.19 2.70 1.15; H21 0.50 3.12 1.19; O22 1.44 3.60 1.18; Ru(s) -0.39 -0.46 -0.75; Ru(s) -2.96 -0.36 0.01; Ru(s) -1.66 1.96 -0.76; Ru(s) -4.28 2.09 0.06; Ru(s) -2.98 4.32 -0.66; Ru(s) 2.88 2.90 -0.11; Ru(s) 1.62 5.22 -0.10"}}, "notes": ["Whatever has over nine atoms other than H is in a wider cell than the rest. Each energy is taken against its own cell's clean slab."], "run_times": ["a search for a fragment's poses with the learned potential PET-MAD (121 atoms): 1,283 s on 16 vCPUs (AMD EPYC).", "a search for a step's saddles with the learned potential PET-MAD (122 atoms): 1,031 s on 16 vCPUs (Intel Xeon).", "rev-vdW-DF2 search for a saddle and its ends in our DFT code, with the learned potential PET-MAD choosing the steps, 2 runs (122 atoms): 1,202 to 2,506 s each on 16 vCPUs (AMD EPYC, Intel Xeon).", "rev-vdW-DF2 relaxation of a slab in our DFT code (100 atoms): 60 s on 16 vCPUs (AMD EPYC).", "rev-vdW-DF2 single point on a slab in our DFT code, with a search for lower electronic states, 3 runs (100 to 122 atoms): 44 to 722 s each on 16 vCPUs (AMD EPYC, Intel Xeon).", "r²SCAN+rVV10 single point on a slab in our DFT code, with a search for lower electronic states, 2 runs (100 to 122 atoms): 226 to 280 s each on 16 vCPUs (AMD EPYC).", "optB88-vdW single point on a slab in our DFT code, with a search for lower electronic states, 2 runs (100 to 122 atoms): 54 to 107 s each on 16 vCPUs (AMD EPYC, Intel Xeon).", "RPBE single point on a slab in our DFT code, with a search for lower electronic states, 2 runs (100 to 122 atoms): 59 to 107 s each on 16 vCPUs (Intel Xeon).", "searches for saddles and their ends with a learned potential, and not DFT (122 atoms): 18 s on one shared H100.", "rev-vdW-DF2 force constants of an adsorbate by finite differences in our DFT code, 4 runs (122 atoms): 1,142 to 1,512 s each on 16 vCPUs (AMD EPYC)."]}